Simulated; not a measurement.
{"property": "capture of carriers at a defect's level", "host": "4H-SiC", "formula": "SiC", "space_group": "P6_3mc", "defect": "Be on a site of Si", "symbol": "Be_Si", "level": "(0/-1)", "lies_on": "the hexagonal site of Si", "series": ["Capture at the levels of Be_Si in 4H-SiC", "Capture at the (0/-1) level of Be_Si in 4H-SiC, alone and with a neighbouring defect", "Capture at the (0/-1) level of defects on a site of Si in 4H-SiC", "Capture at the (0/-1) level of Be on a group-IV site, in several hosts"], "method": "Every value is calculated by DFT, and not measured, in our plane-wave PAW DFT code. Each is under its method's name: the screened hybrid HSE06; DD-r²SCAN, which is r²SCAN with a share of 1/ε∞ = 0.151 of unscreened exact exchange; the middle-range hybrid HISS; or plain r²SCAN, whose gap is too narrow. The cell has 160 sites, on r²SCAN's lattice, with a shifted 2×2×2 k-mesh and smooth cutoffs centred on 390 eV (HSE06, DD-r²SCAN, HISS and r²SCAN). Each charge's start came from a search of many sites, shapes and spins in r²SCAN and HSE06, on an earlier build. HSE06 relaxed those starts. To find two states that a downhill path joins, one charge's structure is then given the other charge and relaxed. Each method relaxed both states at those spins, and followed each along the line through the minima, with closed shells kept unpolarised. Lower electronic states were searched for at both minima's structures, and not at the other points. The points take a looser SCF tolerance than the default, which moved a test's energy by under 0.2 meV. Where the carrier leaves its orbital on the defect, the difference of the two curves is extended as a straight line. Levels have Kumagai and Oba's correction (Phys. Rev. B 89, 195205), and count from that method's own band edges. The ions beyond the cell are added, as a second vibration that a point charge displaces, to the relaxation energies, Huang–Rhys factors, light, barriers and cross-sections. Cross-sections follow Alkauskas, Yan and Van de Walle (Phys. Rev. B 90, 075202), on each method's anharmonic curves. All take HSE06's electron–phonon coupling with the bands within 26 meV of the edge, uncorrected for the cell's charge, and a point charge's Sommerfeld factor at HSE06's harmonic mean mass. That analysis is by our own code. There is no spin–orbit coupling, dispersion term, vibrational entropy or narrowing of the gap by vibrations.", "lab_check": {"result": "This kind missed most of the marks that were set before it was compared with measurements. Only its levels passed. The figures are HSE06's, mostly for Si, Ge and GaN, and no gate oxide or silicon nitride was checked.", "levels": "Passed in HSE06 and DD-r²SCAN, and missed in the other two. 55 of 57 were found, and missed by 0.13 eV on average (10% of the gap), and by up to 0.67. DD-r²SCAN's missed by 0.13, HISS's by 0.18 and r²SCAN's by 0.28. Differences within a host missed by 0.14 eV, which is 90% of their mean size, though those over 0.2 eV had the right sign in 93% of pairs. The only three in oxides (Ga₂O₃ and ZnO) were all about 0.4 eV too shallow (34 to 71% of their depth). HSE06's gaps of GaN and AlN are 8% too narrow, and the other hybrids' 5 to 16% too wide. Oxides' gaps may be further off.", "relaxation_energies": "Missed. 20 were too large by 0.17 eV on average (53% of the measured mean), as an offset and not a factor, and the other hybrids' were larger still. In GaN about 0.07 eV of that comes from how the measured ones are defined. Changes within a host were good to 28%, and those over 0.1 eV had the right sign in 96% of pairs. Ten phonon energies were 37% too low, largely as they leave out the ions beyond the cell.", "light": "Missed. All 16 energies were too low, by 0.45 eV on average (17%; DD-r²SCAN's missed by 12% and HISS's by 11%) and by up to 1.3 in ZnO, though changes over 0.2 eV within a host all had the right sign. Ten widths in GaN were within 11% on average, but their order was unreliable.", "cross_sections": "Missed badly. 30 of 44 got a value. The 16 that release under three times their relaxation energy were off by a median factor of 10, and by up to 10⁵. The other 14 were off by a median factor of about 6,000, and by up to 10¹⁰ or more, nearly all too low, as were all 7 at attractive centres.", "barriers": "Missed. The cross-sections' own had a value for only 11, which missed by 0.02 eV on average, or as much as their size. Of the 16 classical barriers on the curves, 8 were under 0.1 eV, and the rest were 0.12 to 2.3 eV. So a high barrier or a small cross-section here doesn't show that the real capture is slow."}, "known_error": "A random sample, of 69 levels of 25 defects, was repeated in HSE06 in a cell about twice as large, at one k-point. In gaps over 2 eV the levels moved by 0.3% of the gap on average, the relaxation energies by 1.5% of their mean and the barriers by 5% of theirs. In narrower gaps those were 1.3%, 7% and 27%, the last mostly in a few cases. Cross-sections typically moved under twofold, but at worst by over 10⁵ (in Ge). By the later, fuller set of those repeats, about one in nine distances between the minima, and one in seven Huang–Rhys factors, moved by 10% or more. Searching 26 crossings in all coordinates changed their barriers by about 20% of their mean, and lowered 5 by over 0.1 eV. In a small cell, VASP's HSE06 repeated 172 sums of the two relaxation energies to 0.3% of their mean in the wider gaps, and to 0.5% in the narrower. In one more it ended in another electronic state, and was 55% higher. A barrier that rests on an extended curve is rough. Searching 61 defects again, with three times the random moves, found a lower state at 7 of their 183 stable charges (4%).", "definitions": "Q is the mass-weighted distance along the straight line from the higher charge's minimum (x = 0) to the lower's (x = 1). A charge's relaxation energy is its energy at the other's structure above its own minimum. Its phonon energy is from the cell's curvature along Q about that minimum, and its Huang–Rhys factor counts the phonons in its relaxation. A barrier on the curves is the least classical energy at which the two states meet, with the carrier at its band's edge. Tunnelling or a crossing off the line can make a real activation energy far lower, and a repulsive centre's field adds to it. Marcus's is (released − λ)²/4λ, for the mean relaxation energy λ, where the two are within twofold. A capture is inverted if it releases more than the final charge's relaxation energy. Light's energies are vertical ones, between the level and that band's edge. They're given where they lie in the gap and both charges keep the carrier on the defect, and don't show that it glows. A width is at half height, for a Gaussian. It takes one vibration along the line for all those in the cell, and so is narrower than they would give wherever soft and stiff ones both take part. A cross-section is for direct capture by many phonons alone, into one final structure, and is the coefficient over √(3kT/m), with the density-of-states mass. It leaves out capture through excited or hydrogen-like states, other vibrations, Auger capture and light, so a real one can be far larger. The carrier is taken to be in its band, though many oxides trap holes by themselves. A host's atom between the sites, with an empty site beside it, has sometimes just swung aside by about 1 Å, with its bonds whole. A small v is a vacancy.", "notes_with_values_in_HSE06_unless_they_name_another_method": ["Some of these results are doubtful; see the notes after them."], "band_gap_eV": {"HSE06": 3.14, "DD-r²SCAN": 3.5, "HISS": 3.68, "r²SCAN": 2.61}, "level_above_valence_band_eV": {"HSE06": 0.35, "DD-r²SCAN": 0.49, "HISS": 0.56, "r²SCAN": 0.16}, "distance_between_the_minima_u½Å": {"HSE06": 0.95, "DD-r²SCAN": 1.02, "HISS": 1.17, "r²SCAN": 0.63}, "longest_move_of_an_atom_Å": {"HSE06": 0.21, "DD-r²SCAN": 0.23, "HISS": 0.26, "r²SCAN": 0.14}, "part_of_each_relaxation_energy_from_ions_beyond_the_cell_eV": 0.09, "states": [{"charge": 0, "net_spin_μB": 2, "structure_in_HSE06": "One Be lies on a 4-fold site of Si, with 4 C at 1.77 to 2.12 Å.", "relaxation_is_a_rough_one_from_an_extended_curve_in": "HSE06, DD-r²SCAN, HISS and r²SCAN", "relaxation_energy_eV": {"HSE06": 0.31, "DD-r²SCAN": 0.34, "HISS": 0.53, "r²SCAN": 0.13}, "phonon_energy_meV": {"HSE06": 47, "DD-r²SCAN": 48, "HISS": 52, "r²SCAN": 30}, "Huang_Rhys_factor": {"HSE06": 5.5, "DD-r²SCAN": 6.0, "HISS": 9.3, "r²SCAN": 2.0}}, {"charge": -1, "net_spin_μB": 1, "structure_in_HSE06": "One Be lies on a 4-fold site of Si, with 4 C at 1.82 to 2.30 Å.", "relaxation_energy_eV": {"HSE06": 0.47, "DD-r²SCAN": 0.55, "HISS": 0.78, "r²SCAN": 0.26}, "phonon_energy_meV": {"HSE06": 74, "DD-r²SCAN": 76, "HISS": 79, "r²SCAN": 64}, "Huang_Rhys_factor": {"HSE06": 5.9, "DD-r²SCAN": 6.8, "HISS": 9.4, "r²SCAN": 3.4}}], "electron_capture": {"reaction": "Be_Si(0) + e⁻ → Be_Si(-1)", "centre": "neutral", "energy_released_eV": {"HSE06": 2.79, "DD-r²SCAN": 3.01, "HISS": 3.12, "r²SCAN": 2.45}, "barrier_rests_on_an_extended_curve_in": "HSE06, DD-r²SCAN, HISS and r²SCAN", "barrier_on_the_curves_eV": {"HSE06": "over 2.5", "DD-r²SCAN": "2.4 to over 2.5, by where the extension begins", "HISS": "1.4 to over 2.5, by where the extension begins", "r²SCAN": "over 2.5"}, "Marcus's_barrier_eV": {"HSE06": "over 2.5", "DD-r²SCAN": "over 2.5", "HISS": 2.32}, "emitted_light_eV": {"HSE06": 2.32, "DD-r²SCAN": 2.46, "HISS": 2.34, "r²SCAN": 2.19}, "its_width_at_0_K_eV": {"r²SCAN": 0.37}, "doubts_on_the_cross_section": "In HSE06 the capture releases over three times its relaxation energy, where one vibration gives far too little, and other routes usually take over. The coupling was taken at a minimum beyond the stretch over which the curves follow one orbital, so it may be another orbital's.", "direct_multiphonon_cross_section_at_300_K_cm²": {"HSE06": "under 1e-24", "r²SCAN": "under 1e-24"}, "in_HSE06": {"coupling_eV_per_u½Å": 0.027, "coupling_taken_at": "Be_Si(0)", "Sommerfeld_factor_at_300_K": 1.0}}, "hole_capture": {"reaction": "Be_Si(-1) + h⁺ → Be_Si(0)", "centre": "attractive", "energy_released_eV": {"HSE06": 0.35, "DD-r²SCAN": 0.49, "HISS": 0.56, "r²SCAN": 0.16}, "barrier_rests_on_an_extended_curve_in": "HSE06, DD-r²SCAN, HISS and r²SCAN", "barrier_on_the_curves_eV": {"HSE06": 0.0, "DD-r²SCAN": 0.03, "HISS": 0.0, "r²SCAN": 0.0}, "Marcus's_barrier_eV": {"HSE06": 0.0, "DD-r²SCAN": 0.0, "HISS": 0.0}, "absorbed_light_that_frees_the_carrier_eV": {"HSE06": 0.82, "DD-r²SCAN": 1.04, "HISS": 1.34, "r²SCAN": 0.41}, "doubts_on_the_cross_section": "The coupling was taken at a minimum beyond the stretch over which the curves follow one orbital, so it may be another orbital's. A value over 2.6e-14 cm² passes what s-wave scattering allows at 300 K, so it only shows that the capture is very fast.", "direct_multiphonon_cross_section_at_300_K_cm²": {"HSE06": 1.6e-12, "DD-r²SCAN": 1.2e-12, "HISS": 1.9e-12, "r²SCAN": 1e-12}, "its_range_among_the_hybrids_in_decades": 0.2, "in_HSE06": {"coupling_eV_per_u½Å": 0.17, "coupling_taken_at": "Be_Si(0)", "Sommerfeld_factor_at_300_K": 13.0, "coefficient_at_300_K_cm³_per_s": 1.5e-05, "cross_section_cm²": {"150 K": 3.2e-12, "450 K": 1e-12}, "its_activation_energy_near_300_K_eV": -0.03}}, "agreement_between_methods": {"the_level_lies": {"in the gap's lower half": "HSE06, DD-r²SCAN, HISS and r²SCAN"}, "the_lower_barrier_on_the_curves_is": {"the hole's": "HSE06 and r²SCAN"}, "the_electron's_capture_is": {"inverted": "HSE06, DD-r²SCAN, HISS and r²SCAN"}, "the_hole's_capture_is": {"inverted": "HSE06, DD-r²SCAN, HISS and r²SCAN"}, "range_of_λ_among_the_hybrids_as_percent_of_its_mean": 53}, "atoms_in_HSE06": {"orbital_that_takes_the_carrier": "By Löwdin's projections at x = 0.5 and one k-point, which can make like atoms differ, it has 33% on C3 (mostly p), 10% on C2 (mostly p) and 7% on C1 (mostly p), and 13% on the half of the atoms that is furthest from the defect.", "bonds_and_near_distances_that_change_most_Å_from_0_to_-1": ["C3–Be1 2.112 → 1.821", "C4–Be1 2.115 → 2.298", "C1–Be1 1.771 → 1.827", "C2–Be1 1.789 → 1.822", "Si1–C1 1.879 → 1.850", "Si2–C2 1.875 → 1.847"], "columns": "atom | place at x = 0, in Å from the defect's middle | move to x = 1, in Å | moments at x = 0 and 1, in μB | Bader charges likewise", "nearest_atoms": ["Be1 | 0.00 0.00 0.00 | 0.20 0.04 -0.04 | 0.12 0.05 | 1.64 1.65", "C1 | 0.00 0.17 1.76 | 0.00 -0.02 0.01 | 0.10 0.03 | -2.83 -2.88", "C2 | 0.00 -1.61 -0.78 | -0.01 -0.01 0.02 | 0.12 0.03 | -2.80 -2.87", "C3 | 1.62 1.09 -0.79 | -0.09 -0.04 0.04 | 0.41 0.03 | -2.44 -2.87", "C4 | -1.63 1.09 -0.79 | -0.05 0.03 -0.02 | 0.41 0.47 | -2.43 -2.35", "Si1 | 0.00 -1.60 2.37 | 0.00 0.01 0.00 | 0.02 0.01 | 2.85 2.86", "Si2 | -1.53 -2.49 -0.13 | 0.02 0.00 0.00 | 0.02 0.00 | 2.84 2.85"]}, "curves_in_HSE06": {"columns": "x | Q in u½Å | the cell's energy in eV above its own minimum, of Be_Si(0) | of Be_Si(-1). Brackets mark a point that the curve leaves out, as one charge's electrons are changing their state there or before it, and a dash one that wasn't obtained.", "points": ["-3.05 | -2.91 | 2.600 | –", "-2.26 | -2.16 | 1.404 | –", "-1.51 | -1.44 | 0.611 | –", "-0.77 | -0.74 | 0.156 | (0.481)", "0.00 | 0.00 | 0.000 | (0.383)", "0.25 | 0.24 | 0.015 | 0.261", "0.50 | 0.48 | 0.057 | 0.128", "0.75 | 0.72 | 0.120 | 0.035", "1.00 | 0.95 | (0.197) | 0.000", "1.51 | 1.44 | (0.391) | 0.181", "1.91 | 1.82 | – | 0.644", "2.28 | 2.18 | – | 1.447", "2.63 | 2.52 | – | 2.655"]}, "host_crystal": {"primitive_cell_Å": ["3.0779 0.0000 0.0000", "-1.5390 2.6655 0.0000", "0.0000 0.0000 10.0772"], "supercell_matrix": [[0, 4, 0], [2, -1, -1], [-5, -2, 0]], "nearest_image_Å": 12.3, "means_over_directions_in_r²SCAN": {"optical_permittivity": 6.64, "static_permittivity": 10.0, "mean_longitudinal_optical_phonon_meV": 121}, "masses_of_one_band_and_valley_in_HSE06": {"electron": {"density_of_states": 0.35, "harmonic_mean": 0.34}, "hole": {"density_of_states": 1.6, "harmonic_mean": 0.68}}}, "notes_on_the_results": {"notes_with_values_in_HSE06_unless_they_name_another_method": ["In the search for starts Be_Si(0) had another spin within 0.1 eV, so its spin is undecided.", "In HSE06, DD-r²SCAN and HISS the carrier changes its orbital on the defect between the minima. The curves keep to one orbital, so barriers beyond that change are less sure.", "In DD-r²SCAN and HISS the range of the electron's barrier includes an extension from a point at which two orbitals seem to mix, which tends to be too high."]}, "run_times": ["HSE06 relaxation and search for lower electronic states in our DFT code, 3 runs (160 atoms): 25 to 34 s each on one H200.", "HSE06 in our DFT code: both charges' relaxations, the points of both curves, and the searches for lower electronic states (160 atoms): 212 s on one H100.", "HSE06 relaxation of the perfect supercell, and band edges in the primitive cell, in our DFT code (160 atoms): 12 s on one H200.", "HSE06 electron–phonon couplings with the band edges in our DFT code (160 atoms): 119 s on one H200.", "DD-r²SCAN in our DFT code: both charges' relaxations, the points of both curves, and the searches for lower electronic states (160 atoms): 229 s on one H200.", "DD-r²SCAN relaxation of the perfect supercell, and band edges in the primitive cell, in our DFT code (160 atoms): 15 s on one H100.", "HISS in our DFT code: both charges' relaxations, the points of both curves, and the searches for lower electronic states (160 atoms): 288 s on one H200.", "HISS relaxation of the perfect supercell, and band edges in the primitive cell, in our DFT code (160 atoms): 33 s on one H200.", "r²SCAN in our DFT code: both charges' relaxations, the points of both curves, and the searches for lower electronic states (160 atoms): 901 s on 32 vCPUs (AMD EPYC).", "r²SCAN relaxation of the perfect supercell, and band edges in the primitive cell, in our DFT code (160 atoms): 17 s on 32 vCPUs (AMD EPYC)."]}